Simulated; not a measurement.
{"formula": "PbNi2F6", "space_group": "P-31m", "property": "relaxed structure and formation energy", "method": {"name": "r²SCAN+U (U = 2.4 eV on Ni)", "program": "dft", "known_error": "On oxides and halides with a U in our tests, it missed measured formation enthalpies by 0.03 eV per atom and volumes by 1% on average. Its competing phases and elements may have used any of our builds. Put on one zero, their energies agreed within 0.13 meV per atom in nine of ten, but about one magnetic run in fifty ended in another state."}, "notes": ["A learned potential took the relaxation's first steps, and DFT finished it. No distortion of lower symmetry was looked for, except any that an order of spins or orbitals brings, so the crystal may be unstable against one.", "The values with spin–orbit coupling rest on a further run, with no atom moved and the spins started along c. All the others leave it out. In our tests on four compounds of Pb, formation energies lay 0.12 eV per atom below measured enthalpies on average without the coupling, and 0.03 below with it.", "The hull is built from a list of measured and predicted phases of these elements, in the same method. Most of those were relaxed by a learned potential and then loosely by DFT, which in a few left the potential's cell as it was.", "The energies of the metals with a U, and of O₂, F₂ and Cl₂, each have a shift that is fitted to measured formation enthalpies.", "In our tests on fluorides of Cr and Co, the method favoured the metal's higher valence by about 0.2 eV per metal atom, which bears on the energy above the hull.", "The formation energy is relative to fcc Pb, Ni's fitted energy and F₂'s fitted energy.", "Our list of phases has no other structure of this formula, so none was compared.", "Its gap is called direct or indirect in the zone of the magnetic cell, which is twice as large as the crystal's primitive cell and folds its bands.", "In our tests on five chlorides and bromides, the gap in r²SCAN with a U was up to 1.5 eV too narrow. We have tested no fluoride, whose gap may be several eV too narrow.", "With spin–orbit coupling a gap in r²SCAN+U is usually too narrow, so it needn't be nearer the real one than the gap without.", "r²SCAN+U can choose the wrong magnetic order, or give one to a crystal that really has none."], "caution": "Some of these results are doubtful; see the notes after them.", "values": {"formation_energy_eV_per_atom": -2.386, "energy_above_hull_meV_per_atom": 16, "band_gap_eV": 4.61, "gap_is_direct": false, "least_direct_gap_eV": 4.66, "density_g_per_cm3": 5.72, "volume_Å3_per_atom": 14.15, "magnetic_order": "antiferromagnetic", "kind_of_order_is_decided_in_this_method": false, "net_moment_μB_per_formula_unit": 0.0, "formation_energy_with_spin_orbit_eV_per_atom": -2.342, "band_gap_with_spin_orbit_eV": 4.32, "dimensions_of_bonding": 3, "is_polar": false, "nearest_neighbours_Å": {"Ni–F": 2.01, "Pb–F": 2.47}, "neighbours": {"Pb": "6 F at 2.47 Å [PbF₆ octahedron, angles 85 to 95°]", "Ni": "6 F at 2.01 Å [NiF₆ octahedron, angles 81 to 94°]", "F": "2 Ni at 2.01 Å (99° apart) and 1 Pb at 2.47 Å"}, "shortest_distances_of_other_pairs_Å": {"Ni–Ni": 3.05}, "lowest_mixture_of_other_formulas": [{"formula": "NiF2", "space_group": "P4_2/mnm", "share_of_atoms": 0.5, "formation_energy_eV_per_atom": -2.309, "structure_is_from": "the Materials Project"}, {"formula": "Pb2NiF6", "space_group": "P4_2/ncm", "share_of_atoms": 0.5, "formation_energy_eV_per_atom": -2.495, "structure_is_by_analogy": true}], "energy_above_that_mixture_meV_per_atom": 16}, "structure": {"cell": {"a": 5.276, "c": 5.284}, "sites": [["Pb", "1a", 0, 0, 0], ["Ni", "2d", "1/3", "2/3", 0.5], ["F", "6k", 0.3665, 0, 0.2907]], "relaxed_in": "r²SCAN+U (U = 2.4 eV on Ni)", "before_relaxation": {"source": "a calculated one from the Alexandria database", "space_group": "P-31m", "cell": {"a": 5.346, "c": 5.294}, "sites": [["Pb", "1a", 0, 0, 0], ["Ni", "2d", "1/3", "2/3", 0.5], ["F", "6k", 0.3665, 0, 0.29]]}}, "notes_on_the_results": {"notes": ["Through its 6 F, Pb shares corners with 12 Ni. Through its 6 F, Ni shares edges with 3 Ni, and corners with 6 Pb.", "The relaxed crystal is itself among the listed phases, one from Alexandria.", "The magnetic order is undecided, since the lowest states are too close to rank with confidence.", "The gap depends on the order: in r²SCAN+U and on the same k-points, another state, with a net moment of 4.0 μB per formula unit, has a gap that is 0.18 eV narrower.", "Occupations of the d shells' natural orbitals, out of 1 for each spin, with U = 2.4 eV on Ni: Ni, majority 1.00 × 5 and minority 1.00 × 3, 0.10 × 2."]}, "run_times": {"relaxation_and_ground_state": ["The learned potential PET-OMat, first guess at the structure, which DFT may not use (9 atoms): 13 s on 4 vCPUs (AMD EPYC).", "r²SCAN+U single point, 15 runs: from 6 s (9 atoms, 81 k-points, light settings) to 28 s (9 atoms, 392 k-points, spin-polarised) on 4 vCPUs, summing to 3.1 min.", "r²SCAN+U relaxation (9 atoms, 81 k-points, spin-polarised, 5 steps): 23 s on 4 vCPUs (Intel Xeon Platinum 8259CL).", "r²SCAN+U single point with band energies, 4 runs (18 atoms, spin-polarised): from 34 s (32 k-points, bands at 13 k-points) to 70 s (196 k-points, bands at 37 k-points) on 4 vCPUs (Intel Xeon), summing to 3.4 min.", "r²SCAN+U+SOC single point with band energies (18 atoms, 32 k-points, bands at 13 k-points): 58 s on 4 vCPUs (Intel Xeon 6975P-C).", "r²SCAN+U+SOC single point with band energies (18 atoms, 32 k-points, with a search for the band edges over many further k-points): 10 s on 16 vCPUs (AMD EPYC).", "Together these used 35 vCPU-minutes."]}}